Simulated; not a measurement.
{"formula": "SrGa2(P2O7)2", "space_group": "P-1", "property": "surface energy and band edges", "of": {"face": "(0 0 1)", "termination": "half a plane of Ga, with O at 0.44 Å beneath it as cut"}, "method": {"name": "r²SCAN on a slab, with HSE06 for the band edges that are marked so", "program": "dft", "known_error": "In our tests on ten faces, ionisation energies were on average 0.4 eV off in HSE06 and 0.8 in r²SCAN, and up to 1.1 and 1.7 too low (MgO), and seven faces' affinities 0.3 and 0.4 eV off on average, and up to 0.9 and 1.2; the surface energy is untested."}, "notes": ["The band edges are the crystal's own, and leave out the face's states in the gap.", "The cut leaves half of one plane on each side, and a face that ends in a whole plane can have very different values.", "The cut breaks 9.3 Ga–O (1.91 to 2.03 Å) bonds per nm², for the two new faces together.", "The slab is bare and stoichiometric. A learned potential (PET-OMat) chose its cut and starting positions, from which r²SCAN relaxed it, with its middle held. A reconstruction may have been missed.", "The remaining notes are on the crystal's structure and ground state.", "The gap in r²SCAN is typically 20 to 30% too narrow, by our tests."], "values": {"surface_energy_J_per_m2": 1.1, "ionisation_energy_eV": 8.16, "electron_affinity_eV": 2.64, "ionisation_energy_hse06_eV": 9.03, "electron_affinity_hse06_eV": 2.31, "gap_at_face_eV": 3.53, "filled_surface_states_above_valence_top_eV": 0.52, "empty_surface_states_below_conduction_bottom_eV": 1.46, "tensile_surface_stress_averaged_over_directions_N_per_m": -0.7, "outer_atoms_move_out_from_slab_middle_A": {"Ga": -0.66}}, "structure": {"cell": {"a": 4.741, "b": 7.08, "c": 7.732, "alpha": 90.03, "beta": 87.32, "gamma": 73.15}, "sites": [["Sr", "1a", 0, 0, 0], ["Ga", "1b", 0, 0, 0.5], ["Ga", "1e", 0.5, 0.5, 0], ["P", "2i", 0.0362, 0.3766, 0.2434], ["P", "2i", 0.384, 0.2342, 0.6961], ["O", "2i", 0.0961, 0.1836, 0.3372], ["O", "2i", 0.117, 0.6453, 0.9235], ["O", "2i", 0.1777, 0.103, 0.7008], ["O", "2i", 0.1912, 0.4525, 0.6455], ["O", "2i", 0.317, 0.4319, 0.2072], ["O", "2i", 0.3748, 0.8154, 0.4429], ["O", "2i", 0.4896, 0.2433, 0.8809]], "relaxed_in": "r²SCAN", "starting_structure": "a guess, made by putting other elements into another crystal's structure, and relaxing or resizing it with learned potentials", "slab": {"atoms": 126, "thickness_A": 23.2, "surface_cell": {"a": 7.08, "b": 9.48, "gamma": 106.9}}}, "ground_state": {"method": "r²SCAN", "program": "dft", "energy_above_hull_meV_per_atom": 0, "magnetic_order": "none"}, "notes_on_the_results": {"notes": ["Another cut of this face gives 1.17 J/m²."]}, "run_times": {"this_property": ["The learned potential PET-OMat, first guess at the structure, which DFT may not use (21 atoms): 15 s on 4 vCPUs (AMD EPYC).", "The learned potential PET-OMat, screening and relaxations of candidate slabs, 4 runs: from 5.7 min (at most 128 atoms, 1 face) to 22 min (at most 128 atoms, 13 faces) on 16 vCPUs (AMD EPYC), summing to 43 min.", "r²SCAN relaxation in a fixed cell, 10 runs (6 k-points, cell with vacuum): from 43 s (84 atoms, 8 steps) to 93 s (126 atoms, 7 steps) on 16 vCPUs (AMD EPYC), summing to 11 min.", "r²SCAN single point, 17 runs: from 8 s (42 atoms, 36 k-points) to 57 s (126 atoms, 9 k-points, cell with vacuum) on 16 vCPUs, summing to 8.8 min.", "r²SCAN single point (21 atoms, 54 k-points): 13 s on 4 vCPUs (AMD EPYC).", "r²SCAN single point with band energies, 5 runs (126 atoms, bands at 17 k-points, cell with vacuum): from 1.7 min to 2.0 min (both of those: 6 k-points) on 16 vCPUs (AMD EPYC), summing to 9.1 min.", "r²SCAN single point with band energies, 2 runs (21 atoms, bands at 1 k-point): 11 s (24 k-points) and 12 s (30 k-points) on 4 vCPUs (AMD EPYC).", "HSE06 single point with band energies (21 atoms, 24 k-points, bands at 1 k-point): 15 s on 16 vCPUs (AMD EPYC).", "HSE06 single point, 4 runs (84 atoms, 4 k-points, cell with vacuum): 97 s to 1.9 min each on 16 vCPUs (AMD EPYC), summing to 7.1 min.", "Together these used 21 vCPU-hours.", "These runs were for 5 cuts of its faces together."]}}